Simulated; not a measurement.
{"material": "CaZn2", "space_group": "Imma (74)", "method": "Plane-wave PAW DFT in our DFT code, on a perfect, fully ordered crystal, which may really be disordered, or stable only at another pressure or temperature. The main method, r²SCAN, relaxed it at 0 K within its space group, and searched its primitive cell for a lower electronic or magnetic state. Its Fermi surface is in r²SCAN, PBEsol, LAK (the meta-GGA of Lebeda, Aschebrock and Kümmel) and HSE06, all from that structure and any moments, with no further search. Spin–orbit coupling is left out unless it's named. The interpolated bands were cut into sheets at a row of energies, for a thermal mean at 295 K, and Chambers's formula was summed over the electrons' semiclassical orbits on them, without magnetic breakdown. Except in any section on phonons, the scattering isn't calculated. Every state is assumed to have either the same mean free path λ or the same relaxation time, whose size then cancels from the weak-field Hall coefficient. In r²SCAN, PBEsol, LAK and HSE06 the sheets are the program's coarser ones, since the run with the usual ones failed. The Hall tensors for assumed scattering in r²SCAN, PBEsol, LAK and HSE06, at 295 K, and any bands' parts of them, come instead from further runs, in which our own code summed the weak-field limit of Chambers's formula over the sheets' triangles, with no orbits. Those sheets were cut at the usual accuracy, though in r²SCAN, PBEsol, LAK and HSE06 without the program's optional refinement.", "definitions": "The Hall tensor R is that of E = (R B) × J, and is negative for electrons. Its mean is a third of its trace. The Hall density is 1/|eR|, from that mean, and counts the carriers only for a single round pocket. ρλ is the resistivity times an equal path, and its mean is that of the mean conductivity. The Hall mobility is the size of the mean R over the mean resistivity, so in an anisotropic metal it mixes directions. It's left out where the anisotropy is extreme, or puts it above the mobility for every choice of axes. The ballistic conductance is per area of the named plane. x lies along a, y in the plane of a and b, and z at right angles to both.", "tests": "Our tests, as shares of a Hall tensor's largest component (or of 0.5e-10 m³/C, if that is more), for assumed scattering: in the main method, finer meshes and sheets moved about 4,000 metals' tensors at 0 K by a median 0.3%, about one in 100 by over 10%, and the worst by 56%. Our own sum over the triangles stands in for the orbits where the usual sheets failed, where ρλ differs over tenfold between directions, or where the tensors at 0 and 295 K lie very far apart. In PBEsol, VASP with BoltzTraP2 repeated 131 cells of up to 8 atoms within a median 2.5% for equal paths and 5% for equal times, though a tenth were over about 20% off, and the worst 73%. The finer settings moved the mean transverse magnetoresistance at 100 T nm by a median 0.3% of itself and up to 20%, where it's over 0.001%. HSE06's k-mesh is twice as coarse as the others', and neither it nor the phonons' meshes were tested.", "lab_check": "Our Hall coefficients missed their lab check, which was fixed beforehand for equal paths. In 15 nonmagnetic compounds at room temperature, two of them silicides and none an aluminide, the main method's differed from the measured ones by a median 59%, with one sign wrong, and 5 of 14 elements' signs were wrong too. For equal times the compounds' differed by 57%, with no sign wrong. With the phonons' own scattering they differed by 39%, with no sign wrong, in the 14 that gave a value. Most of the measurements are of films or were read off figures, and three doubtful ones were left out. Other studies of three of our worst misses, which we looked for only afterwards, differ from those used by up to tenfold and lie nearer to ours, so these figures may overstate our errors up to twofold.", "series": ["The Ca–Zn system: Hall coefficients", "Crystals in Imma with 4 Zn and 2 X in the primitive cell: Hall coefficients", "Crystals in Imma with 2 Ca and 4 X in the primitive cell: Hall coefficients"], "doubts": ["Some of these results are doubtful; see the notes after them."], "with_the_phonons'_scattering": "Its phonons weren't calculated, so its stability is unchecked too.", "Hall_coefficient_at_295_K_for_assumed_scattering_1e-10_m3_C": {"r²SCAN": {"equal_mean_free_paths": {"field along a": -1.69, "field along b": -1.05, "field along c": 2.08, "mean": -0.223}, "equal_relaxation_times": {"field along a": -1.7, "field along b": 1.64, "field along c": 2.41, "mean": 0.783}}, "PBEsol": {"equal_mean_free_paths": {"field along a": -1.97, "field along b": -0.567, "field along c": 1.53, "mean": -0.336}, "equal_relaxation_times": {"field along a": -2.06, "field along b": 1.48, "field along c": 1.78, "mean": 0.401}}, "LAK": {"equal_mean_free_paths": {"field along a": -1.75, "field along b": -1.39, "field along c": 2.24, "mean": -0.302}, "equal_relaxation_times": {"field along a": -1.61, "field along b": 1.23, "field along c": 2.4, "mean": 0.676}}, "HSE06": {"equal_mean_free_paths": {"field along a": -1.68, "field along b": -1.36, "field along c": 1.86, "mean": -0.393}, "equal_relaxation_times": {"field along a": -1.53, "field along b": 0.874, "field along c": 2.04, "mean": 0.463}}}, "its_mean_for_equal_paths": {"sign": "All 4 methods with a value have it negative, though they share that assumption.", "range_across_methods_1e-10_m3_C": 0.17, "as_percent_of_their_mean_size": 54.0, "equal_times_give_the_opposite_sign_in": ["r²SCAN", "PBEsol", "LAK", "HSE06"]}, "by_band_in_r²SCAN_for_equal_paths": {"about": "The bands near the Fermi level, upwards in energy, but for those with next to no part. Two that a screw axis sticks together on a face of the zone count as one.", "bands": [{"percent_of_the_conductivity": 0.4, "part_of_the_mean_Hall_coefficient_1e-10_m3_C": 0.211}, {"percent_of_the_conductivity": 44.2, "part_of_the_mean_Hall_coefficient_1e-10_m3_C": 4.59}, {"percent_of_the_conductivity": 48.1, "part_of_the_mean_Hall_coefficient_1e-10_m3_C": -3.92}, {"percent_of_the_conductivity": 7.4, "part_of_the_mean_Hall_coefficient_1e-10_m3_C": -1.1}]}, "magnetoresistance": {"about": "The rise of the resistivity in a field, in % and to no finer than 0.001, for equal paths. It depends only on the field times the path. A mean is over fields and currents along x, y and z. These values have no lab check.", "transverse_mean": {"r²SCAN": {"100 T nm": 2.7, "1000 T nm": 57.0}, "PBEsol": {"100 T nm": 2.8, "1000 T nm": 60.0}, "LAK": {"100 T nm": 2.7, "1000 T nm": 55.0}, "HSE06": {"100 T nm": 3.0, "1000 T nm": 57.0}}, "longitudinal_mean": {"r²SCAN": {"100 T nm": 1.7, "1000 T nm": 25.0}, "PBEsol": {"100 T nm": 1.8, "1000 T nm": 28.0}, "LAK": {"100 T nm": 1.7, "1000 T nm": 24.0}, "HSE06": {"100 T nm": 2.0, "1000 T nm": 27.0}}, "in_r²SCAN_at_100_T_nm": {"field along x": {"current along x": 1.7, "current along y": 3.6, "current along z": 3.1}, "field along y": {"current along x": 2.1, "current along y": 1.8, "current along z": 2.7}, "field along z": {"current along x": 2.2, "current along y": 2.8, "current along z": 1.7}}}, "Fermi_surface": {"r²SCAN": {"rho_lambda_1e-16_ohm_m2": {"along a": 14.0, "along b": 16.9, "along c": 14.8, "mean": 15.1}, "mean_speed_1e5_m_s": 6.73, "ballistic_conductance_1e15_S_m2": {"(001)": 0.498, "(100)": 0.522, "(010)": 0.469, "(110)": 0.503, "(101)": 0.518, "(011)": 0.488, "(111)": 0.5}}, "PBEsol": {"rho_lambda_1e-16_ohm_m2": {"along a": 13.5, "along b": 15.9, "along c": 14.7, "mean": 14.6}, "mean_speed_1e5_m_s": 6.27, "ballistic_conductance_1e15_S_m2": {"(001)": 0.512, "(100)": 0.545, "(010)": 0.494, "(110)": 0.526, "(101)": 0.534, "(011)": 0.502, "(111)": 0.518}}, "LAK": {"rho_lambda_1e-16_ohm_m2": {"along a": 13.9, "along b": 16.7, "along c": 14.9, "mean": 15.0}, "mean_speed_1e5_m_s": 6.97, "ballistic_conductance_1e15_S_m2": {"(001)": 0.497, "(100)": 0.527, "(010)": 0.473, "(110)": 0.509, "(101)": 0.523, "(011)": 0.491, "(111)": 0.505}}, "HSE06": {"rho_lambda_1e-16_ohm_m2": {"along a": 13.6, "along b": 16.4, "along c": 14.4, "mean": 14.7}, "mean_speed_1e5_m_s": 7.89, "ballistic_conductance_1e15_S_m2": {"(001)": 0.514, "(100)": 0.54, "(010)": 0.484, "(110)": 0.519, "(101)": 0.533, "(011)": 0.503, "(111)": 0.515}}}, "at_0_K": {"Hall_coefficient_1e-10_m3_C": {"r²SCAN": {"equal_mean_free_paths": {"field along a": -1.8, "field along b": -1.16, "field along c": 1.85, "mean": -0.373}, "equal_relaxation_times": {"field along a": -1.69, "field along b": 1.76, "field along c": 2.43, "mean": 0.834}}}, "largest_change_of_a_component_with_finer_meshes_and_sheets_in_r²SCAN": {"equal_mean_free_paths": {"1e-10_m3_C": 0.003, "percent_of_the_largest_component": 0.2}, "equal_relaxation_times": {"1e-10_m3_C": 0.005, "percent_of_the_largest_component": 0.2}}}, "copper_calculated_likewise": {"Hall_coefficient_at_295_K_1e-10_m3_C": {"with_the_phonons'_scattering": {"r²SCAN": -0.399, "PBEsol": -0.389, "RPBE": -0.477}, "equal_mean_free_paths": {"r²SCAN": -0.357, "PBEsol": -0.358, "LAK": -0.35, "HSE06": -0.375}, "equal_relaxation_times": {"r²SCAN": -0.452, "PBEsol": -0.453, "LAK": -0.444, "HSE06": -0.472}}, "transverse_magnetoresistance_at_100_T_nm_percent": {"r²SCAN": 0.027, "PBEsol": 0.027, "LAK": 0.027, "HSE06": 0.028}}, "structure_in_r²SCAN": {"conventional_cell": {"lengths_A": [4.5391, 7.3282, 7.4394], "angles_deg": [90.0, 90.0, 90.0]}, "primitive_vectors_A": [[-2.2695, 3.6641, 3.7197], [2.2695, -3.6641, 3.7197], [2.2695, 3.6641, -3.7197]], "fractional_sites": [["Ca", 0.3013, 0.0513, 0.25], ["Ca", 0.6987, 0.9487, 0.75], ["Zn", 0.727, 0.6639, 0.0631], ["Zn", 0.1008, 0.6639, 0.4369], ["Zn", 0.8992, 0.3361, 0.5631], ["Zn", 0.273, 0.3361, 0.9369]]}, "notes_on_the_results": {"doubts": ["In HSE06 the program warned of a possible lower state, with a gap or unpaired spins, though true metals can get that warning too. None was searched for.", "The mean Hall coefficient's sign depends on the scattering: r²SCAN's for equal paths is the opposite of that for equal times, and so may be wrong.", "In r²SCAN its bands' parts of the mean Hall coefficient for equal paths nearly cancel, so unequal scattering could change even its sign."]}, "run_times": ["r²SCAN relaxation of the crystal, with a search for lower electronic states, in our DFT code (6 atoms): 700 s on 32 vCPUs (AMD EPYC).", "r²SCAN Fermi sheets at 295 K, with their orbits in a magnetic field, in our DFT code, in which at least one calculation stopped for want of memory: 65 s on 16 vCPUs (AMD EPYC).", "r²SCAN Fermi sheets at 295 K, with their orbits in a magnetic field, in our DFT code (6 atoms): 83 s on 16 vCPUs (AMD EPYC).", "r²SCAN Fermi sheets at 0 K, with their orbits in a magnetic field, in our DFT code, 2 runs (6 atoms): 56 to 89 s each on 16 vCPUs (Intel Xeon).", "PBEsol Fermi sheets at 295 K, with their orbits in a magnetic field, in our DFT code, in which at least one calculation stopped for want of memory: 111 s on 16 vCPUs (Intel Xeon).", "PBEsol Fermi sheets at 295 K, with their orbits in a magnetic field, in our DFT code (6 atoms): 71 s on 16 vCPUs (Intel Xeon).", "LAK Fermi sheets at 295 K, with their orbits in a magnetic field, in our DFT code, in which at least one calculation stopped for want of memory: 102 s on 16 vCPUs (AMD EPYC).", "LAK Fermi sheets at 295 K, with their orbits in a magnetic field, in our DFT code (6 atoms): 52 s on 16 vCPUs (Intel Xeon).", "HSE06 Fermi sheets at 295 K, with their orbits in a magnetic field, in our DFT code, in which at least one calculation stopped for want of memory: 210 s on 16 vCPUs (Intel Xeon).", "HSE06 Fermi sheets at 295 K, with their orbits in a magnetic field, in our DFT code (6 atoms): 63 s on 16 vCPUs (Intel Xeon).", "r²SCAN Fermi sheets at 295 K, for the sum over their triangles, in our DFT code (6 atoms): 30 s on 16 vCPUs (AMD EPYC).", "PBEsol Fermi sheets at 295 K, for the sum over their triangles, in our DFT code (6 atoms): 51 s on 16 vCPUs (Intel Xeon).", "LAK Fermi sheets at 295 K, for the sum over their triangles, in our DFT code (6 atoms): 92 s on 16 vCPUs (Intel Xeon).", "HSE06 Fermi sheets at 295 K, for the sum over their triangles, in our DFT code (6 atoms): 159 s on 16 vCPUs (Intel Xeon)."]}